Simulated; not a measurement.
{"material": "amorphous SiO₂/largely crystalline HfO₂ with an oxide layer of 50% Dy and 50% Nb", "family": "dipole layers between amorphous silica and largely crystalline hafnia", "design": {"dopant": "Dy", "codopant": "Nb", "share": 50}, "added_cations_1e14_per_cm2": {"Dy": 3.63, "Nb": 3.63}, "method": "Learned potentials made this structure. NEP89 quenched the two films, and PET-MAD relaxed them, and then, with every mass set to 25 u, melted the middle of the stack at 5000 K, held it at 3200 K for 4.5 ps, cooled it to 1400 K in 9 ps and then to 100 K, and relaxed it. r²SCAN in our DFT code at 500 eV (PAW, Γ point, dipole correction) then relaxed it for up to 12 steps, towards 0.12 eV/Å. Atoms tagged 0 stayed where the potentials put them, and those tagged 2 moved as one body. The undoped stacks' and crystalline oxides' values were calculated beforehand in our DFT code, with the same PAW files. A threshold shift is the vacuum step of a blank, which is the same stack with a layer of HfO₂, less this stack's. The learned potential is poor for open 4f shells, so it melted Y in place of Dy, and only the DFT relaxation tells the two apart. There Dy is trivalent, with its 4f electrons held in the core, so their levels are left out of the gap.", "check_against_measurements": "This method missed its check: for six elements, differences between mean shifts were 0.32 V off, where 0.25 was allowed and predicting no change gives 0.44. That supports a large change's direction, and not its size. The other quantities are unchecked. Measured with Dy alone, in other stacks: about −0.25 V from a 1 nm cap, of which an unknown share reached the interface (Van Elshocht et al., Journal of Vacuum Science and Technology B 27, 209, 2009). No measured shift was compared for Nb.", "limits": "There is no silicon channel, gate metal or fixed charge, and the layer was put at the interface by hand. The potentials have no explicit long-range electrostatics. PET-MAD's energies favour large dipoles more than r²SCAN's do, so it probably exaggerates differences between layers. The slab's free faces can set its gap. The melt's height is fixed by an assumed volume for each oxide, which the added thickness mostly repeats.", "note": "This is one small glass. Its step scatters from glass to glass by 0.6 to 1.2 V, depending on the layer, so only the mean of many is a prediction. A state's shares are as our DFT code divides it among the atoms, and another division would give other shares.", "caution": "Some of these results are doubtful; see the notes after them.", "zero_of_the_shifts": "The blank only adds HfO₂ to HfO₂, which should shift nothing, yet its vacuum step lies 0.26 ± 0.05 V from that of the stack with no layer, for an unknown cause. So the zero of these shifts is unsure by about that much, and those from the blank were mostly more negative than the measured ones.", "threshold_shift_of_all_cells_V": {"mean": -0.308, "standard_error": 0.074, "cells": 126, "mean_from_the_stack_with_no_layer": -0.041}, "r2SCAN": {"vacuum_step_hafnia_less_silica_eV": -1.326, "slab_gap_eV": 3.692, "highest_filled_state_shares": {"O": 0.95, "Si": 0.03, "Hf": 0.01, "Nb": 0.0, "Dy": 0.01}, "lowest_empty_state_shares": {"O": 0.33, "Si": 0.02, "Hf": 0.02, "Nb": 0.62, "Dy": 0.01}, "threshold_shift_V": 0.224, "largest_force_left_eV_per_angstrom": 0.119, "dopants": {"Dy": {"effective_coordination_number": 5.26, "oxygen_bond_angstrom": 2.265, "share_of_its_oxygens_on_Si": 0.6, "share_of_its_oxygens_on_Hf": 0.3}, "Nb": {"effective_coordination_number": 4.66, "oxygen_bond_angstrom": 1.933, "share_of_its_oxygens_on_Si": 0.35, "share_of_its_oxygens_on_Hf": 0.6}}, "Si_O_Si_bridges": 41, "oxygens_on_one_Si": 14, "O_O_bonds": 0}, "structure_from_the_learned_potentials": {"cell_angstrom": [10.5, 10.5, 29.0], "elements": "O Si O Si O O Si Si O Si O Si O O O O Si O O O O Si Si O O O Si O O O O O Si O O O O Si O O O O Si O O Si Si Si O O O Si O O Si O O O O O O Si Si O O O O O Si Si Si Si O O O O O Hf O Hf O Hf O O O O Hf O O O Hf O O O Hf Hf O O O O O Hf O O O Hf O O O O O Hf Hf Hf Hf Hf Hf O O Hf O O O O Hf Hf O Hf O O Hf O Hf O O O O Hf Hf Hf O O O O Nb O O O O O Nb O O Dy Dy Nb O O O Dy Nb O O O O O Dy O", "tags": "110001111000001110101000011001101010100010010100000011001001111111111100121211121111221212211211111221221222122112122122212212122222111122121211111111111111111111111111", "positions_angstrom": [[1.761, 7.768, 15.874], [8.313, 1.203, 13.622], [5.775, 4.204, 5.453], [0.482, 7.724, 6.096], [7.397, 4.171, 7.463], [2.837, 3.633, 9.828], [5.727, 0.978, 9.868], [2.187, 5.79, 13.231], [7.357, 2.517, 13.996], [7.151, 4.893, 6.016], [1.87, 5.605, 8.331], [2.647, 4.184, 8.342], [4.549, 8.046, 6.354], [10.038, 4.964, 7.327], [6.576, 2.303, 9.45], [7.537, 5.326, 9.785], [6.382, 6.433, 9.712], [0.224, 9.252, 5.552], [7.301, 7.832, 9.865], [6.677, 8.81, 7.467], [5.538, 1.152, 11.495], [1.114, 0.074, 6.004], [10.056, 5.0, 5.696], [2.691, 8.866, 8.257], [0.391, 0.531, 7.372], [0.869, 2.474, 11.197], [2.223, 3.301, 11.284], [0.072, 7.45, 7.672], [1.223, 1.496, 5.223], [10.148, 5.882, 9.815], [2.072, 10.436, 16.483], [8.544, 4.627, 5.192], [3.335, 9.644, 9.611], [0.797, 4.043, 5.216], [3.233, 2.272, 11.983], [3.434, 2.932, 5.507], [6.818, 10.235, 9.776], [5.918, 7.465, 6.985], [4.088, 4.281, 7.606], [10.306, 6.548, 5.214], [1.147, 7.074, 13.16], [8.363, 1.619, 7.557], [0.286, 5.98, 8.352], [9.112, 3.556, 10.602], [2.669, 10.062, 6.058], [9.061, 5.47, 13.593], [9.507, 0.617, 8.18], [7.537, 9.067, 8.812], [5.611, 6.534, 8.277], [2.092, 7.518, 6.044], [8.942, 9.605, 8.284], [4.738, 3.371, 6.41], [9.159, 1.537, 12.276], [9.72, 1.155, 9.691], [7.131, 2.637, 7.947], [1.788, 3.089, 7.469], [8.809, 5.853, 12.039], [5.706, 2.26, 7.18], [6.842, 6.506, 6.048], [6.024, 7.416, 13.04], [4.323, 0.47, 9.201], [9.831, 2.151, 10.959], [5.102, 6.234, 12.51], [5.344, 6.1, 10.892], [2.029, 4.708, 12.032], [4.292, 8.8, 10.655], [3.529, 6.698, 12.753], [2.056, 9.964, 10.531], [4.364, 1.379, 12.648], [8.921, 5.143, 10.588], [1.808, 2.898, 5.832], [3.081, 8.616, 6.692], [5.701, 9.198, 16.177], [2.163, 8.91, 23.804], [9.154, 10.432, 20.103], [5.663, 8.908, 23.8], [5.829, 7.977, 19.416], [0.42, 6.484, 19.64], [9.143, 5.226, 20.082], [3.914, 2.511, 23.366], [2.192, 0.024, 20.134], [3.791, 1.243, 19.698], [0.152, 7.56, 17.935], [3.988, 5.5, 18.15], [3.916, 3.98, 21.975], [7.415, 3.979, 21.984], [5.664, 4.163, 17.933], [2.172, 6.467, 23.749], [2.243, 5.379, 20.207], [0.413, 3.983, 21.988], [7.412, 2.506, 23.371], [2.053, 7.746, 19.572], [5.651, 0.373, 20.138], [9.162, 6.466, 23.756], [3.979, 6.884, 19.611], [9.098, 3.898, 18.476], [4.375, 0.527, 17.843], [7.419, 10.251, 18.205], [7.186, 2.801, 18.51], [2.167, 3.659, 23.796], [7.417, 1.254, 21.785], [1.861, 8.737, 17.684], [3.921, 6.509, 21.79], [0.405, 1.257, 21.79], [1.975, 2.437, 19.617], [5.666, 5.098, 22.272], [0.411, 9.229, 21.99], [7.416, 6.507, 21.794], [10.187, 4.393, 13.794], [3.912, 9.228, 21.984], [9.161, 3.658, 23.804], [0.408, 1.159, 19.627], [2.521, 4.072, 18.612], [3.914, 7.76, 23.377], [7.876, 6.061, 16.207], [0.413, 7.762, 23.384], [9.163, 5.099, 22.28], [9.283, 1.115, 14.934], [5.664, 1.215, 23.736], [7.413, 7.759, 23.38], [3.912, 1.254, 21.784], [9.915, 9.304, 16.065], [7.415, 9.226, 21.986], [5.664, 6.464, 23.75], [9.132, 8.985, 18.308], [0.412, 2.511, 23.374], [9.313, 2.424, 19.848], [5.664, 10.342, 22.267], [0.415, 6.509, 21.798], [9.161, 8.91, 23.808], [2.162, 10.346, 22.273], [5.66, 3.657, 23.797], [7.364, 6.669, 19.665], [0.573, 4.779, 18.336], [5.391, 2.924, 16.28], [7.436, 5.252, 18.187], [2.161, 1.219, 23.741], [9.161, 10.346, 22.274], [7.529, 1.191, 19.667], [2.166, 5.099, 22.274], [6.059, 5.201, 16.093], [9.159, 1.216, 23.747], [0.342, 10.185, 18.205], [5.69, 5.445, 20.128], [5.533, 9.452, 17.862], [2.285, 5.128, 14.658], [7.622, 5.09, 14.285], [0.907, 9.587, 13.782], [3.838, 8.378, 18.056], [10.358, 2.098, 17.453], [0.357, 8.175, 14.77], [9.183, 4.613, 16.525], [9.291, 6.821, 14.624], [3.527, 1.568, 15.892], [6.093, 9.314, 12.117], [0.255, 0.763, 16.112], [1.326, 1.873, 15.066], [7.444, 10.398, 13.337], [4.049, 10.342, 13.077], [2.506, 8.9, 12.304], [6.068, 3.725, 14.605], [2.601, 3.282, 16.824], [4.376, 3.059, 19.071], [9.101, 7.772, 19.907], [5.216, 4.766, 13.236], [7.816, 7.624, 17.532], [0.759, 3.986, 15.639], [4.749, 2.176, 14.007]]}, "structure_after_r2SCAN": {"cell_angstrom": [10.5, 10.5, 29.0], "elements": "O Si O Si O O Si Si O Si O Si O O O O Si O O O O Si Si O O O Si O O O O O Si O O O O Si O O O O Si O O Si Si Si O O O Si O O Si O O O O O O Si Si O O O O O Si Si Si Si O O O O O Hf O Hf O Hf O O O O Hf O O O Hf O O O Hf Hf O O O O O Hf O O O Hf O O O O O Hf Hf Hf Hf Hf Hf O O Hf O O O O Hf Hf O Hf O O Hf O Hf O O O O Hf Hf Hf O O O O Nb O O O O O Nb O O Dy Dy Nb O O O Dy Nb O O O O O Dy O", "tags": "110001111000001110101000011001101010100010010100000011001001111111111100121211121111221212211211111221221222122112122122212212122222111122121211111111111111111111111111", "positions_angstrom": [[2.009, 7.607, 15.681], [8.457, 1.059, 13.572], [5.775, 4.204, 5.453], [0.482, 7.724, 6.096], [7.397, 4.171, 7.463], [2.93, 3.577, 9.784], [5.74, 0.966, 9.839], [2.323, 5.722, 13.166], [7.493, 2.341, 13.977], [7.151, 4.893, 6.016], [1.87, 5.605, 8.331], [2.647, 4.184, 8.342], [4.549, 8.046, 6.354], [10.038, 4.964, 7.327], [6.576, 2.306, 9.445], [7.577, 5.345, 9.731], [6.397, 6.426, 9.7], [0.224, 9.252, 5.552], [7.289, 7.842, 9.878], [6.677, 8.81, 7.467], [5.579, 1.093, 11.462], [1.114, 0.074, 6.004], [10.056, 5.0, 5.696], [2.691, 8.866, 8.257], [0.391, 0.531, 7.372], [0.895, 2.535, 11.085], [2.302, 3.244, 11.225], [0.072, 7.45, 7.672], [1.223, 1.496, 5.223], [10.179, 5.852, 9.816], [2.35, 10.191, 16.317], [8.544, 4.627, 5.192], [3.365, 9.634, 9.595], [0.797, 4.043, 5.216], [3.231, 2.142, 11.924], [3.434, 2.932, 5.507], [6.837, 10.238, 9.749], [5.918, 7.465, 6.985], [4.088, 4.281, 7.606], [10.306, 6.548, 5.214], [1.239, 6.961, 13.019], [8.363, 1.619, 7.557], [0.286, 5.98, 8.352], [9.079, 3.507, 10.548], [2.669, 10.062, 6.058], [9.227, 5.285, 13.493], [9.507, 0.617, 8.18], [7.537, 9.067, 8.812], [5.611, 6.534, 8.277], [2.092, 7.518, 6.044], [8.942, 9.605, 8.284], [4.738, 3.371, 6.41], [9.281, 1.478, 12.242], [9.746, 1.123, 9.683], [7.131, 2.637, 7.947], [1.788, 3.089, 7.469], [8.878, 5.786, 11.999], [5.706, 2.26, 7.18], [6.842, 6.506, 6.048], [6.14, 7.365, 13.002], [4.341, 0.46, 9.171], [9.868, 2.141, 10.922], [5.216, 6.174, 12.51], [5.387, 6.049, 10.88], [2.206, 4.66, 11.959], [4.348, 8.779, 10.602], [3.652, 6.662, 12.758], [2.116, 9.947, 10.552], [4.405, 1.31, 12.59], [8.941, 5.101, 10.544], [1.808, 2.898, 5.832], [3.081, 8.616, 6.692], [6.047, 8.861, 15.984], [2.506, 8.587, 23.605], [9.477, 10.12, 19.913], [6.006, 8.584, 23.601], [6.128, 7.66, 19.26], [0.742, 6.187, 19.439], [9.484, 4.911, 19.91], [4.257, 2.187, 23.167], [2.536, -0.302, 19.923], [4.124, 0.926, 19.497], [0.487, 7.301, 17.749], [4.284, 5.198, 17.974], [4.259, 3.657, 21.776], [7.758, 3.655, 21.785], [5.978, 3.898, 17.849], [2.515, 6.144, 23.55], [2.567, 5.068, 20.01], [0.756, 3.66, 21.788], [7.756, 2.182, 23.172], [2.379, 7.446, 19.387], [5.984, 0.057, 19.946], [9.506, 6.143, 23.556], [4.282, 6.578, 19.417], [9.414, 3.597, 18.301], [4.704, 0.207, 17.64], [7.733, 9.968, 18.015], [7.502, 2.511, 18.357], [2.51, 3.335, 23.597], [7.76, 0.93, 21.586], [2.195, 8.489, 17.518], [4.265, 6.185, 21.591], [0.749, 0.934, 21.59], [2.294, 2.11, 19.386], [6.009, 4.774, 22.073], [0.754, 8.905, 21.791], [7.759, 6.183, 21.594], [10.352, 4.197, 13.601], [4.255, 8.905, 21.784], [9.504, 3.334, 23.605], [0.738, 0.863, 19.451], [2.813, 3.77, 18.404], [4.258, 7.436, 23.178], [8.138, 5.795, 16.107], [0.756, 7.438, 23.185], [9.506, 4.775, 22.081], [9.475, 0.909, 14.836], [6.008, 0.891, 23.537], [7.757, 7.435, 23.181], [4.255, 0.93, 21.585], [10.074, 9.061, 15.969], [7.759, 8.902, 21.787], [6.008, 6.141, 23.551], [9.449, 8.716, 18.144], [0.755, 2.187, 23.175], [9.646, 2.11, 19.651], [6.007, 10.019, 22.068], [0.758, 6.186, 21.599], [9.504, 8.586, 23.609], [2.505, 10.022, 22.074], [6.004, 3.333, 23.598], [7.698, 6.387, 19.494], [0.874, 4.503, 18.135], [5.639, 2.69, 16.183], [7.783, 4.968, 18.039], [2.505, 0.895, 23.542], [9.505, 10.022, 22.075], [7.853, 0.888, 19.473], [2.51, 4.776, 22.075], [6.291, 4.99, 16.029], [9.503, 0.892, 23.548], [0.65, 9.924, 18.02], [6.03, 5.102, 19.917], [5.867, 9.127, 17.658], [2.38, 5.044, 14.585], [7.798, 4.896, 14.189], [0.983, 9.465, 13.744], [4.163, 8.059, 17.844], [10.648, 1.85, 17.235], [0.527, 7.972, 14.678], [9.452, 4.325, 16.346], [9.496, 6.587, 14.559], [3.79, 1.32, 15.758], [6.189, 9.244, 12.045], [0.518, 0.504, 15.918], [1.579, 1.606, 14.858], [7.588, 10.267, 13.241], [4.128, 10.282, 13.082], [2.6, 8.839, 12.278], [6.222, 3.587, 14.534], [2.844, 3.034, 16.602], [4.662, 2.749, 18.891], [9.444, 7.459, 19.728], [5.351, 4.708, 13.213], [8.093, 7.356, 17.421], [0.962, 3.698, 15.446], [4.847, 2.144, 13.897]]}, "notes_on_the_results": {"known_limit": "Where our DFT code holds a lanthanide's 4f shell in the core, it uses pslibrary's PAW files with an added f projector. That projector was set by agreement with VASP, so a repeat in VASP isn't wholly independent. "}, "run_times": ["melt and quench of 2 cells with the learned potential PET-MAD, 64 runs (168 atoms): 1,987 to 5,715 s each on 4 vCPUs (AMD EPYC, Intel Xeon).", "r²SCAN relaxation in our DFT code, 127 runs (168 atoms): 121 to 622 s each on 16 vCPUs (AMD EPYC, Intel Xeon).", "HSE06 single point in our DFT code, 4 runs (168 atoms): 424 to 1,151 s each on 16 vCPUs (AMD EPYC, Intel Xeon)."]}